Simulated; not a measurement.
{"formula": "ScNb3Se6", "space_group": "P6_3/mcm", "property": "spin–orbit splittings at the band edges", "method": {"name": "r²SCAN with spin–orbit coupling", "program": "dft", "known_error": "In our tests on 11 semiconductors with no atom heavier than tellurium, r²SCAN's split-off energies were typically 5% under the measured ones (in Carrier and Wei, arXiv:cond-mat/0403409), while its gaps are usually too narrow, and its spin splittings have had only one test against measurement (Sakano et al., arXiv:1205.3005)."}, "notes": ["The bands, and so the gap, were made self-consistent with spin–orbit coupling, with no atom moved.", "The crystal has an inversion, which with time reversal keeps every level twofold, so no band's spins are split."], "caution": "Some of these results are doubtful; see the notes after them.", "values": {"r²SCAN_gap_without_the_coupling_eV": 0.16, "r²SCAN_gap_with_the_coupling_eV": 0.15, "valence_top_at": "Γ", "conduction_bottom_at": "M", "valence_spin_splitting_meV": 0, "valence_spin_splitting_coefficient_α_eV_Å": 0, "conduction_spin_splitting_meV": 0, "conduction_spin_splitting_coefficient_α_eV_Å": 0}, "structure": {"cell": {"a": 6.058, "c": 13.513}, "sites": [["Sc", "2b", 0, 0, 0], ["Nb", "2a", 0, 0, 0.25], ["Nb", "4c", "1/3", "2/3", 0.25], ["Se", "12k", 0.338, 0, 0.1267]], "relaxed_in": "r²SCAN", "starting_structure": "a guess, made by putting other elements into another crystal's structure, and relaxing or resizing it with learned potentials"}, "ground_state": {"method": "r²SCAN", "program": "dft", "energy_above_hull_meV_per_atom": 0, "magnetic_order": "none"}, "notes_on_the_results": {"notes": ["Without the coupling, the valence edge at Γ has three levels within 291 meV. With it, the second pair of levels there lies 228 meV lower than the first, and the third 365 meV lower. The closest fit to one threefold level has a split-off energy of 167 meV. That doesn't count as a value, since without the coupling another level lies only 238 meV beyond them, and may be among those pairs.", "Without the coupling, the conduction edge isn't a threefold level that lies clear of the other bands, so it gets no split-off energy.", "The remaining notes are on the crystal's structure and ground state.", "In r²SCAN, a gap as narrow as this crystal's is often half the real one, or less."]}, "run_times": {"this_property": ["r²SCAN+SOC single point with band energies (20 atoms, 50 k-points, with a search for the band edges over many further k-points): 23 s on 16 vCPUs (AMD EPYC)."]}}